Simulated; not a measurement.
{"formula": "HgZnSe2", "space_group": "I-42d", "property": "lattice thermal conductivity", "of": {"temperature_K": 600}, "method": {"name": "the phonons' Boltzmann equation with three-phonon, four-phonon and isotope scattering, and wave-like tunnelling between branches, on forces from r²SCAN+rVV10", "program": "The DFT code, phono3py 4.13 and FourPhonon 1.3, with our own scripts for the force constants", "known_error": "In our tests near 300 K, some in PBEsol, crystals that were too anharmonic for this method or had imaginary modes came out at 0.3 to 4 times the measured value."}, "notes": ["Hg and Zn are ordered here on sites with like surroundings, over which a real sample may mix them at random. The conductivity is the ordered model's. Scattering by disorder is left out, so the disordered alloy's may be several times lower, above all where it mixes unlike masses.", "Wavevectors q are in the reciprocal axes of the conventional cell.", "The values leave out spin–orbit coupling."], "caution": "Some of these results are doubtful; see the notes after them.", "structure": {"cell": {"a": 5.914, "c": 11.631}, "sites": [["Hg", "4a", 0, 0, 0], ["Zn", "4b", 0, 0, 0.5], ["Se", "8d", 0.2815, 0.25, 0.125]], "relaxed_in": "r²SCAN+rVV10", "starting_structure": "a calculated one from the Alexandria database"}, "values": {"conductivity_W_per_m_K": null}, "ground_state": {"method": "r²SCAN+rVV10", "program": "dft", "energy_above_hull_meV_per_atom": 17, "magnetic_order": "none"}, "notes_on_the_results": {"notes": ["The conductivity isn't settled, since in displacements as large as thermal motion's at 600 K the cubic forces are 34.5% of the harmonic ones, and we trust force constants of the lattice at rest only up to 30%. The fitted force constants give no imaginary phonon.", "Its phonons' widths are on average 12.2% of their frequencies, where we trust this perturbation theory only up to 8%. Without four-phonon scattering, whose calculated rates are unsure once they are so high, the mean width would be 7.2%. The solution itself came to 0.45 W/(m K), as a mean over directions. That and the figures below may be far off, and count as no values. In our tests, crystals that were too anharmonic mostly came out at 0.4 to 0.9 times their measured conductivities, but CuI at 4 times. The force constants were fitted to the forces in 140 randomly displaced supercells, with Born charges found by perturbation theory with r²SCAN.", "By direction, the solution came to 0.43 W/(m K) in the plane of a and b, and 0.50 along c.", "The heat capacity is 1.61 MJ/(m³ K). In displacements as large as classical thermal motion's, the cubic forces are 34% of the harmonic ones. The strongest bonds set that figure, which says little of a loosely held atom. Over all the modes, most of which carry little heat, the phonons' widths are on average 12.2% of their frequencies, and would be 7.2% without four-phonon scattering. Four-phonon collisions make 48% of the scattering of those that carry the heat.", "Half of the heat is carried by phonons below 34 cm⁻¹, and nine tenths below 100, in a spectrum that reaches 236. Half is carried by free paths of over 4.9 nm, in modes that hold 0.84% of the heat capacity. Half is carried by phonons that are faster than 1.6 km/s, and half by those that live longer than 2.0 ps. These medians follow whichever modes still carry the heat, so more scattering can raise them.", "By frequency, in steps of 20 cm⁻¹ from zero, the shares of the heat are 42, 13, 9, 12, 14 and 5%, with 5% above 120. By branch, counted from the lowest at each wavevector, the first 6 carry 24, 15, 9, 3, 5 and 6%, and the other 18 together 39%.", "These are the 8 modes with the largest shares of the heat on this mesh of 1,210 wavevectors, each with its number of equivalent wavevectors, its frequency, speed and lifetime, and their joint share: branch 1 at q = (1/11, 0, 0), ×4, 8 cm⁻¹, 1.6 km/s, 58 ps, 6.2%; branch 1 at q = (1/11, 0, 1/5), ×8, 10 cm⁻¹, 1.2 km/s, 40 ps, 4.2%; branch 3 at q = (0, 0, 1/5), ×2, 18 cm⁻¹, 2.9 km/s, 18 ps, 3.5%; branch 1 at q = (0, 0, 1/5), ×2, 10 cm⁻¹, 1.7 km/s, 49 ps, 3.4%; branch 2 at q = (0, 0, 1/5), ×2, 10 cm⁻¹, 1.7 km/s, 49 ps, 3.4%; branch 1 at q = (1/11, 1/11, 0), ×4, 9 cm⁻¹, 1.2 km/s, 58 ps, 3.0%; branch 3 at q = (1/11, 0, 0), ×4, 17 cm⁻¹, 3.3 km/s, 6.6 ps, 2.8%; branch 2 at q = (1/11, 0, 1/5), ×8, 16 cm⁻¹, 1.8 km/s, 9.3 ps, 2.3%. The modes nearest Γ also stand for the longer waves that the mesh misses, so their shares, and those of the lowest frequencies, depend on the mesh. The four-phonon rates are sampled at random, so the lifetime and share of a mode that is scattered mostly that way can be far off.", "It would be 88% higher without four-phonon scattering, the same with one isotope of each element, and the same by relaxation times. Tunnelling between modes gives 36% of it, or 0.16 W/(m K), which is left out of the shares of the heat above. Our own correction for the longest sound waves, which phono3py's mesh samples poorly, gives 9% of the conductivity. In grains of 100 nm, whose walls scatter every phonon, it is 0.40 W/(m K), or 89% as much. That includes 0.16 W/(m K) of tunnelling, which was calculated again with the walls' scattering added to the modes' widths. Of the heat in those grains, tunnelling aside, half is carried below 44 cm⁻¹ and nine tenths below 108, and the lowest three branches carry 39%. With tunnelling, the conductivity within such a grain is 0.39 W/(m K) along a, 0.39 along b and 0.44 along c. Tunnelling isn't calculated again for the mean values without four-phonon scattering and with one isotope of each element, but is held at 0.16 W/(m K).", "By the fitted force constants, the lowest optical mode at Γ is 26 cm⁻¹, moving the atoms mostly perpendicular to c, with 78% of its kinetic energy on Hg and 17% on Se; and the lowest mode of the waves that double the cell, at the zone-boundary point q = (0, 0, 1), is 21 cm⁻¹, moving the atoms mostly perpendicular to c, with 83% of its kinetic energy on Hg and 17% on Se. Under 40 cm⁻¹ the fit can be off by tens of cm⁻¹, and can hide a weak instability. A mode can be low because its atoms are heavy, so these shares needn't show which atom is held most loosely.", "At 600 K its phonons are strongly damped. Heat then also shifts their frequencies, which is left out, and can change the value by a third or more.", "A separate calculation of its harmonic spectrum, by frozen waves, found no imaginary mode at its own wavevectors.", "The remaining notes are on the crystal's structure and ground state.", "Only estimates put some other structures of this formula higher, so one may still be lower. They rest partly on a stored DFT result in the DFT code's r²SCAN, shifted by a fit to the scale of the DFT code's r²SCAN+rVV10, and partly on a structure that a learned potential relaxed, and DFT didn't.", "In r²SCAN+rVV10, a gap as narrow as this crystal's is often half the real one, or less."]}, "run_times": {"this_property": ["Drawing of randomly displaced supercells: 1 s on 4 vCPUs (Intel Xeon).", "r²SCAN+rVV10 single point, 144 runs: from 12 s (24 atoms, 36 k-points) to 79 s (40 atoms, 60 k-points) on 16 vCPUs, summing to 68 min.", "r²SCAN DFPT permittivity and Born charges with their ground state (8 atoms, 200 k-points, further k-points of its own for the field's response): 44 s on 16 vCPUs (AMD EPYC).", "phono3py and FourPhonon, phonon Boltzmann transport with three-phonon scattering and randomly sampled four-phonon processes, after a fit of force constants to given forces (8 atoms, 1,210 three-phonon q-points): 2.6 min on 16 vCPUs (AMD EPYC).", "Together these used 19 vCPU-hours."]}}